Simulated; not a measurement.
{"material": "amorphous As₄₅Se₃₅S₂₀", "nominal_atomic_percent": {"As": 45.0, "S": 20.0, "Se": 35.0}, "how_its_cells_were_made": "A learned potential (a NEP) cooled 6 melts of about 100 atoms (starting temperature 1200 K) at 0.7 K/ps, under 0.3 GPa, and another, PET-MAD, annealed them. VASP, in r²SCAN+rVV10 without spin, then relaxed each glass's atoms and volume at 0 K. The melts were cooled under a load, which was chosen to bring six trial glasses near their measured densities. So fast a quench leaves more disorder than a real glass has, and the composition may really crystallise or unmix.", "cell": "Number 6 of 6. One cell's values scatter about the glass's.", "atoms_in_the_cell": {"As": 46, "S": 20, "Se": 36}, "structure": {"method": "A learned potential's quench, last relaxed in r²SCAN+rVV10 by our DFT code.", "cubic_cell_side_angstrom": 14.117, "positions_angstrom": {"As": [[9.22, 8.03, 6.75], [13.49, 12.68, 8.69], [8.98, 5.78, 12.22], [0.36, 0.8, 12.1], [2.29, 10.44, 8.5], [7.44, 11.2, 13.66], [6.6, 10.01, 7.74], [1.08, 5.59, 7.08], [1.27, 5.26, 11.01], [2.95, 7.81, 10.28], [6.81, 3.0, 13.65], [6.49, 7.6, 10.2], [10.55, 4.63, 4.51], [3.27, 8.02, 5.35], [7.44, 8.08, 0.55], [11.92, 10.18, 11.63], [3.7, 5.13, 3.36], [11.4, 14.1, 5.73], [4.81, 10.11, 1.62], [12.53, 6.96, 9.68], [5.29, 0.46, 10.73], [6.29, 11.14, 5.5], [7.54, 3.59, 4.8], [0.8, 14.0, 7.13], [3.95, 11.79, 6.06], [4.82, 13.26, 8.65], [13.69, 3.59, 2.22], [11.91, 2.66, 3.75], [13.73, 2.94, 9.43], [3.8, 2.28, 1.61], [2.29, 9.98, 1.49], [11.77, 7.32, 14.02], [12.93, 1.35, 14.0], [10.64, 5.42, 8.91], [7.07, 5.08, 8.0], [9.54, 1.19, 12.13], [6.69, 0.5, 4.32], [11.48, 13.67, 2.11], [10.96, 13.27, 12.71], [12.68, 7.28, 3.2], [3.66, 3.11, 12.18], [2.16, 12.27, 13.16], [2.18, 3.64, 4.78], [11.33, 10.0, 5.24], [3.61, 13.53, 4.23], [7.02, 2.15, 10.15]], "S": [[3.69, 1.38, 13.67], [1.29, 9.37, 10.23], [5.19, 11.38, 13.88], [5.46, 13.22, 2.98], [12.8, 1.16, 10.54], [8.73, 4.59, 3.15], [1.45, 7.8, 6.72], [0.87, 2.06, 7.78], [5.19, 8.01, 0.85], [0.28, 4.86, 5.08], [8.87, 10.02, 7.88], [10.12, 11.61, 11.41], [9.92, 4.3, 10.73], [7.75, 9.16, 12.67], [14.08, 12.74, 12.7], [3.47, 1.77, 10.36], [1.43, 3.52, 12.43], [10.04, 12.72, 0.63], [3.1, 4.66, 6.62], [9.4, 3.36, 6.06]], "Se": [[11.62, 7.98, 6.71], [10.75, 8.3, 10.6], [0.22, 10.87, 7.32], [13.67, 13.76, 5.09], [10.36, 12.6, 4.03], [6.59, 5.82, 11.86], [11.59, 9.71, 13.98], [6.55, 5.61, 5.74], [13.88, 7.0, 1.12], [2.72, 10.27, 4.61], [6.18, 2.82, 1.86], [10.32, 1.69, 2.27], [13.13, 5.76, 11.69], [2.53, 6.75, 12.38], [4.61, 1.35, 5.3], [6.58, 11.8, 9.37], [6.33, 2.75, 7.93], [4.8, 9.07, 11.08], [5.11, 6.33, 8.67], [2.06, 12.39, 1.5], [12.66, 3.76, 0.08], [8.9, 4.16, 13.98], [8.79, 0.54, 9.92], [0.38, 1.33, 1.72], [7.38, 13.16, 6.14], [10.57, 7.1, 2.01], [7.63, 0.73, 13.51], [2.38, 7.11, 3.31], [1.8, 9.9, 13.24], [12.89, 9.68, 3.44], [2.91, 4.48, 1.17], [11.31, 12.72, 7.74], [9.24, 8.94, 4.51], [11.86, 3.56, 8.01], [2.73, 12.48, 9.74], [7.99, 10.18, 1.67]]}}, "density": {"method": "The volume that VASP's r²SCAN+rVV10 gave after the learned potential's quench.", "known_error": "It was about 4% under the measured density in 32 chalcogenide glasses and films.", "g_per_cm3": 4.09}, "thermal_conductivity": {"method": "Calculated by the harmonic theory of Allen and Feldman, in r²SCAN+rVV10 without spin, by our plane-wave PAW DFT code. That relaxed the cell's atoms again at its volume, to 0.003 eV/Å, and found its force constants by perturbation theory, at 300 eV and Γ. They were interpolated to 4×4×4 wavevectors, with the long-ranged forces of the Born charges. A mode's diffusivity sums its couplings to the others by the heat flux, and we gave that sum's delta function a Gaussian's standard deviation of 0.44 meV, which is four spacings of the lower half of the modes. The modes have Bose–Einstein statistics, and the structure is frozen at every temperature. Anharmonicity, the long free paths of sound waves, any electrons' heat and a film's interfaces are left out.", "known_error": "It usually reads low, and it failed its check on changes. For about 35 chalcogenide glasses and films at room temperature, it gave a median of about 0.75 of the measured value, and 0.6 to 1.15 for eight in ten. Most bulk selenides read about 0.7, as did Ge₂Sb₂Te₅, the best-measured film, while one laboratory's films and two Te-rich glasses mostly read high. It followed the changes among bulk Ge–Ga–Se glasses, but among like tellurides it did worse than assuming none. Other temperatures are unchecked, and many such glasses soften or crystallise below 600 K.", "at_300_k_w_per_m_k": 0.155, "along_x_y_and_z_at_300_k_w_per_m_k": [0.143, 0.173, 0.15], "by_temperature_w_per_m_k": {"100 K": 0.14, "150 K": 0.149, "200 K": 0.152, "250 K": 0.154, "300 K": 0.155, "400 K": 0.157, "500 K": 0.157, "600 K": 0.157}}, "dielectric_response": {"method": "Perturbation theory in r²SCAN+rVV10 by our DFT code, on one shifted k-point, with the ions' part from the harmonic modes at Γ. One soft mode can dominate that part in a cell.", "known_error": "These weren't checked against measurements, and defect levels in a quenched cell's gap can inflate them. In 99 chalcogenide cells the electronic constant was a median 6% above that of a method in VASP, and the static one 9%.", "electronic_dielectric_constant": 7.93, "static_dielectric_constant": 10.7, "mean_born_charges_e": {"As": 1.5, "S": -1.43, "Se": -1.12}}, "run_times": ["r²SCAN+rVV10 relaxation, perturbation theory with a field and Allen–Feldman sums in our DFT code (102 atoms): 929 s on 16 vCPUs (AMD EPYC)."]}